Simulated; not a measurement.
{"formula": "La2NiCu2", "space_group": "C2/m", "property": "optical response and colour of a metal", "method": {"name": "r²SCAN", "program": "dft", "known_error": "In our tests on 21 metals, its reflectance near 633 nm missed the measured one by 4 percentage points in the median, but by 19 to 28 in copper, TiN and AuAl₂, and in an earlier test by 38 in VN."}, "notes": ["The spectrum is that of independent particles, without local fields or spin–orbit coupling. The free electrons' damping isn't calculated, but taken as 0.1 eV. The transitions between bands are smeared by 0.1 eV, and their lifetimes, which would smooth peaks and dips, are left out.", "A reflectance is a flat surface's at normal incidence, and the colour is that of its mirror reflection in daylight. They and ε are means over polarisations. The film is free-standing and has that mean ε, and the sunlight is AM1.5G. The sphere is far smaller than the wavelength, and a value for a range is a mean over photon energy.", "r²SCAN puts the filled d bands of Cu too high, so any transitions from them begin too low, in a true metal by some tenths of an eV. r²SCAN misplaces the f levels of La, so the transitions from or to them are unreliable.", "The lowest plasmon is taken as the first energy at which ε₁ rises through zero with an ε₂ under 2, or under 5 if that zero is sharp. The strongest peak of energy loss can lie far higher. Over 8 eV ε₁ often grazes zero, so the plasmon can be many eV wide, and another zero could have counted. Its energy hasn't been tested against measurement."], "structure": {"cell": {"a": 10.735, "b": 4.015, "c": 11.507, "beta": 117.96}, "sites": [["La", "4i", 0.0624, 0, 0.3607], ["La", "4i", 0.203, 0, 0.1178], ["Ni", "4i", 0.2641, 0, 0.6864], ["Cu", "4i", 0.3747, 0, 0.4167], ["Cu", "4i", 0.4958, 0, 0.1141]], "relaxed_in": "r²SCAN", "starting_structure": "a calculated one from the Alexandria database"}, "values": {"unscreened_plasma_energy_of_free_electrons_eV": 2.94, "least_unscreened_plasma_energy_over_polarisations_eV": 2.49, "polarisation_of_plasmon_and_onset": "in the direction in which the crystal conducts best", "lowest_plasmon_eV": 11.36, "interband_onset_eV": null, "reflectance_percent": {"450 nm": 53, "550 nm": 56, "633 nm": 60, "650 nm": 60}, "permittivity_at_633_nm": {"ε1": -6.7, "ε2": 18}, "interband_ε2": {"0.5 eV": 88, "0.75 eV": 56, "1 eV": 38, "1.25 eV": 33, "1.5 eV": 27, "2 eV": 17, "3 eV": 10, "5 eV": 5.2}, "plasmonic_quality_−ε1/ε2_at_633_nm": 0.37, "colour_CIELAB": {"L*": 80, "a*": 2, "b*": 4, "C*": 4}, "sunlight_absorbed_by_an_opaque_piece_percent": 38, "daylight_through_a_10_nm_film_percent": 28, "width_of_hyperbolic_range_eV": 0.0, "absorption_of_a_small_sphere_in_water_um2_per_um3": {"400 to 700 nm": 20, "700 to 1350 nm": 4.9}, "mean_interband_ε2_from_800_to_2500_nm": 45}, "ground_state": {"method": "r²SCAN", "program": "dft", "energy_above_hull_meV_per_atom": 7, "magnetic_order": "none"}, "notes_on_the_results": {"notes": ["The free electrons' plasma energy is 2.94 eV (3.4 along b, 2.9 at 48° from c and 2.5 at 20° from a). The plasmon is given for light polarised in the direction in which the crystal conducts best. With the transitions between bands, the lowest plasmon lies at 11.36 eV, where that polarisation's ε₁ rises through zero and ε₂, with the free electrons' part, is 0.80.", "For light polarised in the direction in which the crystal conducts best, the ε₂ of the transitions between bands is already over 1 at 0.3 eV, the lowest energy that is looked at, so no onset is given. A clear window, in which it stays under 1 just above the plasmon, is looked for only where the plasmon lies under 5 eV.", "At 633 nm, by axis, ε is −11 + 21i along b, −5.7 + 14i at 53° from c and −3.0 + 18i at 25° from a. Depending on the polarisation, the reflectance runs from 56 to 67%, a contrast of 11 points.", "The absorption of a small sphere of it in water has no strong, clear peak between 0.5 and 5 eV, but rises to 101 μm² per μm³ by 5 eV. The sphere's plasmon needs ε₁ near −3.5 and a small ε₂.", "From 1.03 eV to 1.19 eV, ε₁ is negative for one polarisation and positive for another. But to count as hyperbolic it has to be larger in size than ε₂ in both, and no such range is 0.05 eV wide. Within that stretch it comes nearest at 1.08 eV, where ε is −18 + 35i at 53° from c and 0.86 + 35i at 25° from a."]}, "run_times": {"this_property": ["r²SCAN single point with independent-particle optics (10 atoms, 288 k-points, 144-point k-mesh for the optics, 201 bands, k·p interpolation between the k-points): 77 s on 16 vCPUs (AMD EPYC)."]}}